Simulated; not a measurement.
{"formula": "KTaO3", "space_group": "Pm-3m", "property": "relaxed structure and ground state", "method": {"name": "vdW-DF3-opt2", "program": "VASP 6.6.1", "in_general": "The crystal is relaxed with density functional theory in VASP, a plane-wave PAW code, using vdW-DF3-opt2, a nonlocal van der Waals functional, with spin. DFT starts from a learned potential's guess (PET-MAD or PET-OMat) where that lies near the starting structure, and from the starting structure too where the guess goes far. A few collinear magnetic orders are tried wherever a moment survives, and the relaxation keeps the starting symmetry unless such an order lowers it. All this is at 0 K, for perfectly ordered crystals, without zero-point energy, spin–orbit coupling or a Hubbard U. VASP gives the energies, forces and stresses, and our own optimiser moves the atoms and the cell, with the stress corrected for the finite cutoff."}, "structure": {"cell": {"a": 4}, "sites": [["K", "1a", 0, 0, 0], ["Ta", "1b", 0.5, 0.5, 0.5], ["O", "3c", 0, 0.5, 0.5]], "relaxed_in": "vdW-DF3-opt2", "starting_structure": "a measured one from the Crystallography Open Database", "before_relaxation": {"space_group": "Pm-3m", "cell": {"a": 3.988}, "sites": [["K", "1a", 0, 0, 0], ["Ta", "1b", 0.5, 0.5, 0.5], ["O", "3c", 0, 0.5, 0.5]]}}, "values": {"volume_Å3_per_atom": 12.8, "density_g_per_cm3": 6.96, "formation_energy_eV_per_atom": -2.888, "band_gap_eV": 2.15, "least_direct_gap_eV": 2.77, "magnetic_order": "none"}, "measured": ["Measured at 298 K: a = 3.988 Å (Zhurova et al., Acta Crystallographica B, 2000; COD 2102087). The relaxed volume is 0.9% larger."], "notes_on_the_results": {"notes": ["Relaxed KTaO₃: space group Pm-3m, 5 atoms in the primitive cell, 12.80 Å³ per atom, 6.96 g/cm³", "Neighbours: K has 12 O at 2.83 Å [KO₁₂ cuboctahedron]. Ta has 6 O at 2.00 Å [TaO₆ octahedron]. O has 2 Ta at 2.00 Å (180° apart) and 4 K at 2.83 Å. The shortest K–Ta distance is 3.46 Å, K–K 4.00 Å and Ta–Ta 4.00 Å.", "Formation energy: −2.888 eV per atom, from bcc K (space group Im-3m), bcc Ta (space group Im-3m) and O₂ molecules.", "Magnetism: no moments survive from a start with parallel spins.", "Band gap (vdW-DF3-opt2): 2.15 eV, indirect, from R to Γ. The least direct gap is 2.77 eV, at Γ."]}, "run_times": {"this_calculation": ["VASP, vdW-DF3-opt2 single point, 2 runs (5 atoms): 17 s (5×5×5 k-mesh, spin-polarised, light settings) and 19 s (500 k-points) on 16 vCPUs (AMD EPYC).", "The learned potential PET-OMat, finite-difference Hessian to precondition DFT's relaxation (5 atoms): 9 s on 4 vCPUs (AMD EPYC).", "VASP, vdW-DF3-opt2 relaxation (5 atoms, 5×5×5 k-mesh, 3 steps): 83 s on 16 vCPUs (AMD EPYC).", "VASP, vdW-DF3-opt2 single point with band energies (5 atoms, 128 k-points, bands at 49 k-points): 25 s on 16 vCPUs (Intel Xeon).", "Together these used 39 vCPU-minutes."]}}